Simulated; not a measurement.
{"material": "amorphous Ni₅₅Zr₃₂Nb₁₃", "family": "amorphous metals", "design": {"base": "Ni", "second": "Nb", "second_percent": 13, "third": "Zr", "third_percent": 32, "fourth": null, "fourth_percent": 0}, "nominal_atomic_percent": {"Nb": 13.0, "Ni": 55.0, "Zr": 32.0}, "method": "One cell of this glass, which learned potentials quenched from the melt and DFT then relaxed. One cell's values scatter about the glass's. So fast a quench leaves more disorder than a real glass has, and the composition may really crystallise or unmix. VASP then calculated the cells in r²SCAN at one k-point, without spin. A cell counts as relaxed if no force is over 0.15 eV/Å. For the moduli, our DFT code relaxed the atoms of this cell further, to a tolerance of 0.01 eV/Å, in r²SCAN at one k-point, at VASP's volume and with spin treated as in VASP. No atom moved by more than 0.05 Å. Our DFT code then relaxed the atoms again under each of six strains, at ±1%. A cell gives no moduli if an atom then moves by over 0.15 Å. One k-point is coarse for a metal, so a finer mesh could move the moduli either way. The moduli are Voigt's averages, an upper bound. Neighbours are counted within the mean of their solid-angle shells, and their means are over the atoms. The mean bond length averages each kind of bond's median. The formation energy is from the elements' crystals and molecules, whose runs had their own cutoff and k-meshes, with no correction.", "check_against_measurements": {"summary": "Against measurements on amorphous metals, this method's mean error, and its root-mean-square error in a change, were: density 3% high and 9% (31 cases); Young's modulus 9% low and 17% (58 cases, and 2 with no value). Over amorphous materials of all sorts, they were 1% high and 2% for 50 bond lengths, and 1% high and 13% for 53 coordination numbers. No formation energy or thermal conductivity was compared. Magnetisations were compared almost only for alloys rich in Fe, Co and Ni. The spins start parallel, so a dilute alloy can keep a moment here and really be no ferromagnet, as Co₄₅Y₅₅ did, with 0.12 T. Moduli for which DFT relaxed the atoms under strain, as here, weren't compared with measurements. In those that were, a learned potential proposed how the atoms shift, which relaxes them less fully, and so gives stiffer values. So this record's method is probably further below measured moduli, on average, than that comparison shows.", "properties": {"density": {"bar": "missed, with an error in a change of 9%, against a bar of 5.5% and 80% for predicting no change", "least_change_taken_as_resolved": "10%"}, "Young's modulus": {"bar": "unchecked", "least_change_taken_as_resolved": "22%"}}}, "atoms_in_the_cell": {"Nb": 14, "Ni": 56, "Zr": 32}, "density_g_per_cm3": 8.019, "youngs_modulus_gpa": 91.989, "mean_coordination": 12.078, "mean_bond_length_angstrom": 2.779, "formation_energy_ev_per_atom": -0.268, "bulk_modulus_gpa": 158.387, "shear_modulus_gpa": 32.778, "failures": [], "structure_from_the_learned_potential": {"cubic_cell_side_angstrom": 11.616, "positions_angstrom": {"Nb": [[0.996, 5.078, 3.82], [4.306, 0.067, 0.988], [6.961, 1.081, 9.511], [3.825, 6.481, 9.727], [3.144, 11.334, 3.625], [5.927, 10.01, 2.958], [9.885, 6.29, 4.314], [0.85, 8.062, 7.054], [9.709, 2.159, 10.643], [7.858, 8.235, 3.822], [8.624, 10.96, 3.769], [3.406, 8.821, 4.482], [3.829, 9.03, 1.639], [10.646, 9.095, 5.092]], "Ni": [[11.124, 11.211, 3.676], [10.42, 9.236, 7.785], [5.67, 8.483, 5.496], [7.084, 10.338, 8.84], [5.326, 0.951, 3.282], [4.433, 6.777, 0.595], [2.409, 4.779, 10.831], [2.51, 1.306, 8.927], [4.842, 4.239, 10.777], [5.48, 5.632, 8.148], [4.825, 1.86, 10.287], [2.626, 8.365, 8.823], [1.007, 7.538, 4.527], [11.119, 8.671, 0.386], [8.849, 2.499, 8.22], [3.251, 2.116, 2.77], [2.959, 0.231, 6.484], [10.967, 10.293, 10.141], [10.002, 4.667, 2.58], [7.765, 6.767, 8.317], [10.874, 6.55, 10.809], [8.586, 6.089, 10.488], [4.898, 1.457, 7.741], [2.552, 6.904, 2.714], [1.085, 2.985, 2.436], [7.506, 1.549, 4.107], [0.083, 5.904, 6.176], [7.595, 5.718, 3.122], [8.201, 9.7, 1.445], [6.589, 7.744, 1.492], [11.603, 6.796, 2.205], [10.922, 11.261, 6.208], [9.02, 4.144, 0.314], [0.314, 0.843, 9.987], [3.986, 8.865, 10.744], [3.448, 9.44, 6.85], [10.999, 3.641, 5.0], [1.398, 10.156, 5.285], [8.472, 3.934, 4.567], [0.759, 3.166, 10.027], [10.17, 4.422, 9.623], [8.482, 11.15, 10.824], [5.068, 2.567, 1.124], [10.135, 8.909, 2.709], [7.435, 0.538, 7.08], [9.344, 7.363, 6.454], [3.397, 4.77, 4.173], [4.827, 4.545, 6.079], [0.367, 8.304, 9.603], [1.341, 0.473, 2.013], [7.887, 3.277, 2.185], [11.605, 1.91, 0.542], [1.787, 4.152, 6.243], [6.27, 6.972, 10.441], [10.29, 6.822, 8.51], [6.967, 2.765, 11.375]], "Zr": [[8.968, 8.622, 9.965], [0.926, 5.553, 8.798], [6.913, 6.156, 5.932], [3.586, 3.643, 8.455], [0.907, 1.387, 4.731], [9.475, 1.646, 5.759], [6.293, 9.671, 11.334], [1.714, 7.289, 0.107], [5.42, 11.217, 5.763], [10.121, 2.096, 2.724], [1.776, 10.407, 11.182], [4.218, 10.996, 9.097], [5.792, 3.565, 3.556], [5.092, 6.697, 3.379], [0.035, 4.528, 0.548], [7.358, 0.777, 1.317], [3.321, 4.593, 1.596], [3.211, 6.488, 6.387], [9.67, 0.001, 8.484], [1.13, 10.82, 7.994], [10.447, 11.112, 0.957], [1.037, 9.325, 2.554], [9.548, 4.715, 7.052], [8.021, 9.54, 6.565], [6.707, 2.924, 6.551], [0.31, 2.456, 7.693], [6.552, 5.164, 0.803], [7.285, 4.306, 9.414], [2.51, 2.02, 11.526], [3.596, 2.392, 5.434], [9.171, 6.972, 1.234], [5.55, 8.308, 8.138]]}}, "structure_relaxed_by_dft": {"cubic_cell_side_angstrom": 11.584, "positions_angstrom": {"Nb": [[0.951, 5.129, 3.786], [4.294, 0.175, 1.112], [6.927, 1.096, 9.438], [3.95, 6.316, 9.701], [3.071, 11.305, 3.621], [5.876, 9.975, 2.928], [9.857, 6.375, 4.278], [0.973, 8.03, 7.03], [9.623, 2.165, 10.614], [7.826, 8.242, 3.783], [8.63, 10.981, 3.765], [3.397, 8.791, 4.425], [3.817, 9.019, 1.568], [10.701, 9.087, 5.055]], "Ni": [[11.143, 11.195, 3.674], [10.449, 9.203, 7.727], [5.654, 8.499, 5.465], [7.052, 10.333, 8.769], [5.275, 1.005, 3.404], [4.395, 6.726, 0.644], [2.392, 4.719, 10.761], [2.551, 1.162, 9.057], [4.707, 3.959, 10.867], [5.523, 5.518, 8.037], [4.788, 1.476, 10.507], [2.707, 8.27, 8.813], [1.007, 7.552, 4.479], [11.128, 8.667, 0.34], [8.828, 2.488, 8.156], [3.198, 2.171, 2.859], [2.91, 0.228, 6.525], [10.947, 10.219, 10.114], [9.934, 4.703, 2.586], [7.771, 6.662, 8.254], [10.857, 6.603, 10.763], [8.583, 6.034, 10.454], [4.868, 1.399, 7.764], [2.538, 6.901, 2.649], [1.032, 3.023, 2.454], [7.45, 1.582, 4.175], [0.074, 5.944, 6.136], [7.555, 5.72, 3.038], [8.174, 9.681, 1.433], [6.536, 7.758, 1.466], [0.005, 6.789, 2.11], [10.939, 11.255, 6.222], [8.943, 4.09, 0.328], [0.269, 0.806, 10.018], [4.127, 8.652, 10.683], [3.485, 9.391, 6.822], [10.932, 3.665, 4.938], [1.448, 10.149, 5.306], [8.421, 3.959, 4.559], [0.715, 3.147, 9.998], [10.136, 4.403, 9.555], [8.479, 11.12, 10.791], [5.039, 2.601, 1.278], [10.132, 8.922, 2.698], [7.422, 0.532, 6.993], [9.334, 7.359, 6.431], [3.32, 4.798, 4.163], [4.837, 4.576, 5.961], [0.437, 8.3, 9.556], [1.325, 0.506, 2.025], [7.84, 3.275, 2.213], [11.501, 1.94, 0.559], [1.685, 4.136, 6.259], [6.368, 7.116, 10.499], [10.293, 6.816, 8.467], [6.847, 2.708, 11.377]], "Zr": [[8.888, 8.59, 9.84], [0.928, 5.501, 8.741], [6.919, 6.202, 5.859], [3.597, 3.524, 8.492], [0.913, 1.462, 4.729], [9.48, 1.627, 5.742], [6.281, 9.788, 11.299], [1.743, 7.271, 0.019], [5.356, 11.198, 5.72], [10.059, 2.142, 2.721], [1.84, 10.455, 11.147], [4.239, 10.813, 8.988], [5.752, 3.621, 3.571], [5.06, 6.702, 3.357], [11.545, 4.553, 0.51], [7.371, 0.808, 1.373], [3.231, 4.6, 1.587], [3.252, 6.449, 6.43], [9.649, 0.006, 8.467], [1.13, 10.735, 8.037], [10.401, 11.1, 0.983], [1.046, 9.306, 2.472], [9.538, 4.706, 6.988], [8.048, 9.573, 6.494], [6.704, 2.956, 6.531], [0.366, 2.384, 7.699], [6.522, 5.173, 0.718], [7.241, 4.222, 9.4], [2.407, 2.084, 11.571], [3.594, 2.423, 5.484], [9.113, 7.014, 1.19], [5.649, 8.223, 8.086]]}}, "run_times": ["tight r²SCAN relaxation in our DFT code, 6 runs (96 to 102 atoms): 32 to 66 s each on 16 vCPUs (AMD EPYC, Intel Xeon).", "r²SCAN relaxations in our DFT code at a strain of each sign, 32 runs (96 to 102 atoms): 63 to 297 s each on 16 vCPUs (AMD EPYC, Intel Xeon)."]}